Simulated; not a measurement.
{"formula": "Pr2Te4O11", "space_group": "C2/c", "property": "relaxed structure and ground state", "method": {"name": "revPBE", "program": "our DFT code", "in_general": "The crystal is relaxed with density functional theory in our DFT code, a plane-wave PAW code, using revPBE, a GGA functional, with spin. DFT starts from a learned potential's guess (PET-MAD or PET-OMat) where that lies near the starting structure, and from the starting structure too where the guess goes far. A few collinear magnetic orders are tried wherever a moment survives, and the relaxation keeps the starting symmetry unless such an order lowers it. All this is at 0 K, for perfectly ordered crystals, without zero-point energy, spin–orbit coupling, a Hubbard U or long-range dispersion forces.", "caveats": ["Holding 4f in the core can leave false steps in formation energy against La and Lu, which keep it in the valence. We haven't measured them in revPBE. A frozen 4f shell overstates the lanthanides' contraction. In our r²SCAN tests against measured cells, insulators' volumes were typically 2% too large with Pr or Nd and 1 to 2% too small with Dy to Tm, against 0.5% too large with Y, La or Lu.", "Pr's filled 4f level can really lie above the anions' bands, and narrow the gap greatly. Pr₂O₃'s measured optical gap is 3.9 eV (quoted by Boust et al., arXiv:2110.00400), while in our test HSE06 gave 5.3 with that shell frozen.", "Our PAW files hold the 4f electrons of Pr in the core, as those of a trivalent ion, so its 4f moments and levels are left out unless a method treats that shell by name."]}, "notes": ["Pr is calculated as trivalent, with its 4f electrons held in the core, so their moment and levels are left out. Its PAW file is pslibrary's, regenerated by Quantum ESPRESSO 7.5's atomic code with an added f projector that was set by agreement with VASP."], "structure": {"cell": {"a": 13.03, "b": 5.384, "c": 17.337, "beta": 102.15}, "sites": [["Pr", "8f", 0.1179, 0.2535, 0.0392], ["Te", "8f", 0.1126, 0.2149, 0.6938], ["Te", "8f", 0.1399, 0.2196, 0.3807], ["O", "4e", 0, 0.6674, 0.25], ["O", "8f", 0.0235, 0.0812, 0.6007], ["O", "8f", 0.0736, 0.3819, 0.4551], ["O", "8f", 0.1402, 0.4625, 0.1649], ["O", "8f", 0.2087, 0.0386, 0.9475], ["O", "8f", 0.2565, 0.4346, 0.379]], "relaxed_in": "revPBE", "starting_structure": "a measured one from the Crystallography Open Database", "before_relaxation": {"space_group": "C2/c", "cell": {"a": 12.688, "b": 5.236, "c": 16.292, "beta": 106.05}, "sites": [["Pr", "8f", 0.1189, 0.2442, 0.0376], ["Te", "8f", 0.1198, 0.2296, 0.703], ["Te", "8f", 0.1295, 0.2224, 0.3714], ["O", "4e", 0, 0.6458, 0.25], ["O", "8f", 0.0266, 0.0948, 0.6014], ["O", "8f", 0.0724, 0.3795, 0.4528], ["O", "8f", 0.1476, 0.4453, 0.1727], ["O", "8f", 0.2068, 0.0394, 0.9422], ["O", "8f", 0.2495, 0.4336, 0.3703]]}}, "values": {"volume_Å3_per_atom": 17.49, "density_g_per_cm3": 5.41, "formation_energy_eV_per_atom": -1.637, "band_gap_eV": 3.45, "least_direct_gap_eV": 3.54, "magnetic_order_without_4f_moments": "none"}, "measured": ["Measured at an unlisted temperature: a = 12.688 Å, b = 5.236 Å, c = 16.292 Å and β = 106.05° (Ijjaali et al., Journal of Alloys and Compounds 354, 115, 2003; COD 1531569). The relaxed volume is 14.3% larger. In the measured cell, the relaxed fractional coordinates put every atom within 0.18 Å of its measured place."], "notes_on_the_results": {"notes": ["Relaxed Pr₂Te₄O₁₁: space group C2/c, 34 atoms in the primitive cell, 17.49 Å³ per atom, 5.41 g/cm³", "Neighbours: Pr has 8 O at 2.42 to 2.87 Å. Te1 has 4 O (3 at 1.86 to 2.03 and 1 at 2.46 Å) [TeO₃ trigonal pyramid]. Te2 has 3 O (2 at 1.91 and 1 at 1.92 Å) [TeO₃ trigonal pyramid]. O1 has 2 Te at 2.03 Å (144° apart). O2 has 1 Te at 1.92 Å and 2 Pr at 2.54 and 2.87 Å. O3 and O5 have 1 Te at 1.91 Å and 2 Pr at 2.44 to 2.61 Å. O4 has 1 Te at 1.86 Å and 1 Pr at 2.42 Å. O6 has 2 Te at 1.92 and 2.46 Å and 1 Pr at 2.58 Å. The shortest Pr–Pr distance is 3.96 Å.", "Formation energy: −1.637 eV per atom, from double hcp Pr (space group P6_3/mmc), trigonal Te (space group P3_121) and O₂ molecules.", "Holding 4f in the core can leave false steps in formation energy against La and Lu, which keep it in the valence. We haven't measured them in revPBE. A frozen 4f shell overstates the lanthanides' contraction. In our r²SCAN tests against measured cells, insulators' volumes were typically 2% too large with Pr or Nd and 1 to 2% too small with Dy to Tm, against 0.5% too large with Y, La or Lu. Pr's filled 4f level can really lie above the anions' bands, and narrow the gap greatly. Pr₂O₃'s measured optical gap is 3.9 eV (quoted by Boust et al., arXiv:2110.00400), while in our test HSE06 gave 5.3 with that shell frozen.", "Magnetism: no moments survive from a start with parallel spins. Pr's 4f moment is left out, since its 4f electrons are held in the core.", "Band gap (revPBE): 3.45 eV, indirect, from Γ to a point near k = (1, 0.41, 0). The least direct gap is 3.54 eV, at Γ. Here k is in the reciprocal axes of the conventional cell."]}, "run_times": {"this_calculation": ["The learned potential PET-OMat, first guess at the structure, which DFT may not use (34 atoms): 18 s on 4 vCPUs (AMD EPYC).", "Our DFT code, revPBE single point, 2 runs (34 atoms): 16 s (80 k-points) and 20 s (25 k-points, spin-polarised) on 16 vCPUs (AMD EPYC).", "Our DFT code, revPBE relaxation, 2 runs (34 atoms, 25 k-points): 24 s (2 steps) and 2.0 min (15 steps) on 16 vCPUs.", "Our DFT code, revPBE single point with band energies, 2 runs (34 atoms, 25 k-points): 9 s (bands at 14 k-points) and 37 s (bands at 64 k-points) on 16 vCPUs.", "Together these used 61 vCPU-minutes."]}}